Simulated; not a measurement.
{"formula": "MgSiO3", "space_group": "P2_1/c", "property": "point defect", "of": {"defect": "Pr on Mg's site", "site": ["Mg", "4e", 0.2441, 0.0127, 0.4573]}, "method": {"name": "HSE06 supercell at one k-point, with the atoms relaxed from where r²SCAN left them after a search in PBEsol, and corrected for its size, with r²SCAN's changes of energy in a larger supercell of 160 atoms, with the 4f electrons of Pr held in the core, as many as Pr³⁺ has", "program": "VASP 6.6.1, with our DFT code for the band gap and the permittivities, and pydefect 0.10.1 for the correction", "known_error": "This sort of defect wasn't checked systematically, but donors' levels deeper than 0.1 eV were 0.3 eV from measured ones on average, and anion vacancies' 0.5 eV; any level at which the 4f shell of Pr gains or loses an electron is missing, and so is any charge that needs one; those tests had no larger supercell and no relaxation in the hybrid."}, "notes": ["The 4f electrons of Pr are held in the core, so any band edge, level or trapping that they would bring is left out.", "The remaining notes are on the crystal's structure and ground state.", "The gap in r²SCAN is typically 20 to 30% too narrow, by our tests."], "caution": "Some of these results are doubtful; see the notes after them.", "structure": {"cell": {"a": 9.375, "b": 8.81, "c": 5.166, "beta": 103.28}, "sites": [["Mg", "4e", 0.2441, 0.0127, 0.4573], ["Mg", "4e", 0.2489, 0.6536, 0.4652], ["Si", "4e", 0.0536, 0.1629, 0.825], ["Si", "4e", 0.4567, 0.159, 0.2527], ["O", "4e", 0.1057, 0.193, 0.1543], ["O", "4e", 0.1239, 0.6604, 0.7474], ["O", "4e", 0.1344, 0.0176, 0.7447], ["O", "4e", 0.3665, 0.6604, 0.1797], ["O", "4e", 0.3769, 0.5009, 0.6979], ["O", "4e", 0.3938, 0.2185, 0.5115]], "relaxed_in": "r²SCAN", "starting_structure": "a measured one from the Crystallography Open Database"}, "values": {"host_band_gap_eV": 6.73, "stable_charges": [1, -1], "transition_levels": [{"charges": "+1/-1", "above_valence_band_eV": 5.77, "below_conduction_band_eV": 0.96}]}, "ground_state": {"method": "r²SCAN", "program": "our DFT code", "energy_above_hull_meV_per_atom": 0, "magnetic_order": "none"}, "notes_on_the_results": {"notes": ["Charges from +1 to −3 were calculated, in a supercell of 80 atoms whose images lie 9.6 Å apart. There, at one mean-value k-point, away from Γ, VASP relaxed 60 defect structures with PBEsol, and then, with r²SCAN, the best at each charge that the defect held. A relaxation stops, often at its first step in the second functional, once it is predicted to gain under 4 meV more in the first or 8 meV in the second, and that gain is counted. One that runs out of steps may have up to 50 meV left. The size correction (after Kumagai and Oba) uses a static permittivity of 6.0 to 7.5 by axis. Each of two sites of Mg had its own search through the charges. The numbers here are for the site Mg1, on which the defect costs least in r²SCAN, to within 0.05 eV, at a charge of −1.", "VASP then relaxed the perfect cell and six of the defect's structures in HSE06, on the same lattice. The perfect cell's atoms moved by up to 0.01 Å, which gained 0.02 eV, and the defect's structures were given the same moves beforehand. The valence-band top is the perfect cell's highest level, moved by r²SCAN's step from its k-point to the true top. The gap of 6.73 eV is HSE06's by our DFT code on r²SCAN's structure, plus the 0.01 eV by which relaxing widened it at the cell's k-point.", "With r²SCAN, VASP also relaxed the states that are stable or nearly so in a larger supercell, of 160 atoms whose images lie 12.3 Å apart, and corrected them likewise. That changed their energies by −0.03 eV at +1, +0.01 eV at 0, +0.11 eV at −1 and +0.12 eV at −3. HSE06 wasn't run in that cell, and its energies at those charges are given the same changes. A still larger cell might move a level by up to as much again, either way.", "As the Fermi level rises through the gap, the defect's charge goes from +1 to −1. (+1/−1) lies 5.77 eV above the valence-band top and 0.96 eV below the conduction-band bottom. It takes more than one electron at once (negative U), and there the charge 0 lies 0.33 eV higher.", "Counting from the valence-band top, the study from r²SCAN's energies, in HSE06's gap of 6.72 eV on r²SCAN's structure, has (+1/0) at 5.78 eV; (0/−1) at 5.78 eV. That study's energy at a charge of 0 isn't plain r²SCAN's, whose self-interaction tends to spread a carrier. The trapped electron's energy is taken from its orbital, as calculated in the same structure without that carrier.", "At a charge of +1, it has 7 O at 2.25 to 2.58 Å, where Mg had 6 O at 1.99 to 2.40 Å, and lies 0.3 Å off the site. At a charge of −1, it has 7 O at 2.20 to 2.42 Å, where Mg had 6 O at 1.99 to 2.40 Å, and lies 0.4 Å off the site, and one O atom has moved 0.8 Å away from the defect's site.", "At a charge of −3 it can rearrange, but the best such structure that was found misses being stable by 0.10 eV where it comes nearest: it has 6 O at 2.25 to 2.49 Å, where Mg had 6 O at 1.99 to 2.40 Å, and lies 0.4 Å off the site, and one Si atom has moved 1.0 Å off its site.", "The defect's own relaxation in HSE06 gained 0.04 eV at +1, 0.06 eV at 0, 0.05 eV at −1, 0.05 eV at −2 and 0.04 eV at −3. With self-interaction taken out, the study in r²SCAN traps an electron 0.94 eV from the conduction-band bottom, at a charge of 0. Methods can differ by half an eV or more on such a carrier, even on one structure.", "The following capture's numbers are only for information, and aren't settled, since one of its two states isn't counted as stable. At a charge of −1 the defect can capture a hole from the valence-band top, which frees 5.44 eV. The atoms then move, by 2.7 amu^½ Å in mass-weighted distance, and give 2.06 eV to phonons, so the emission peaks at 3.39 eV. Of that relaxation, 0.29 eV is the correction for the cell's size, mostly for the ions' polarisation beyond it. The motion and its forces are only those within the cell. By the forces that set off that motion, the phonons' mean energy is 75 meV, and so the Huang–Rhys factor is 28. That makes the band 0.92 eV wide at half its height in the cold, and 0.98 eV at 300 K. The two states' parabolas cross 1.4 eV up, which is the classical barrier to capture without light. Any error in HSE06's gap passes into these energies. This capture is at the level (0/−1), 5.44 eV above the valence-band top and 1.29 eV below the conduction-band bottom. That isn't among the levels above, since the state at a charge of 0 misses being stable by 0.33 eV where it comes nearest. In that state, with one unpaired electron and 73% of the atoms' spin on one Si and two O, it has 7 O at 2.22 to 2.42 Å, where Mg had 6 O at 1.99 to 2.40 Å, and lies 0.4 Å off the site.", "The levels on the other site are only for information, and are from r²SCAN's energies in the first supercell, counted from HSE06's valence-band top. On Mg2 it costs 1.03 eV more in mid-gap, and has (+1/0) at 5.34 eV; (0/−1) unsettled at 6.52 eV.", "This Pr has its usual valence at a charge of +1, so at −1 the last electrons may be trapped on the host's atoms beside it. Only the nearest neighbours are listed, so longer bonds may be left out. An element's sites are numbered in the order in which the structure lists them.", "HSE06 often makes so wide a gap too narrow, by a few tenths of an eV or, in the widest, by over 2 eV, so levels may lie further from one edge or both than is given, and one just inside the true gap may be missed."]}, "run_times": {"this_property": ["Our DFT code, r²SCAN single point (40 atoms, 24 k-points): 24 s on 4 vCPUs (Intel Xeon 6975P-C).", "Our DFT code, HSE06 single point with band energies (40 atoms, 16 k-points, bands at 4 k-points): 3.5 min on 16 vCPUs (AMD EPYC).", "Our DFT code, r²SCAN single point with band energies (40 atoms, 54 k-points, bands at 4 k-points): 43 s on 4 vCPUs (AMD EPYC 7R13).", "Our DFT code, r²SCAN DFPT Γ-point phonons, permittivity and Born charges with their ground state (40 atoms, 24 k-points, further k-points of its own for the field's response): 2.1 min on 16 vCPUs (AMD EPYC).", "pydefect, finite-size charge corrections, 85 runs: 1 to 4 s each on 4 vCPUs, summing to 3.4 min.", "Its runs, timed or not, include those on the perfect crystal, and the semilocal search for the defect's structures."]}}